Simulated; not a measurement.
{"step": "NH2* → NH* + H*", "face": "RuAl(100)", "about": "Part of a network of reactions for the thermal atomic layer deposition of RuAl on itself. The slab was cut from the crystal at rev-vdW-DF2's lattice (a = 2.993 Å), and is 8.8 Å thick, with its lowest 57% of atoms held and Al outermost. In rev-vdW-DF2 it had the lowest surface energy of 8 endings of 5 low-index faces that aren't polar, each in its smallest cell, at chemical potentials midway between those of the film's equilibria with its two neighbouring solids. In rev-vdW-DF2's tests of this slab with Cl, CO and an adatom, a finer k-mesh than the energies' moved an energy of adsorption by up to 0.02 eV (0.9%), a wider cell (where the site was the same) by 0.02 eV (0.9%), and more held layers by 0.02 eV (1.2%), where the percentages are of those energies' mean size.", "method": "Plane-wave PAW DFT in our DFT code. rev-vdW-DF2 made the structures and vibrations, from starts that learned potentials proposed, and r²SCAN+rVV10, optB88-vdW and RPBE are single points on those structures. optB88-vdW is close kin to rev-vdW-DF2, so their agreement shows little, and RPBE has no dispersion, so it binds large fragments too weakly. A star marks what is adsorbed. Each fragment is alone in its cell on a clean face, where a film that grows is crowded and rough. Energies are electronic, with no zero-point energy unless they say so. The slab is Al48Ru36, with its lowest 48 atoms held, in a cell of 1.07 nm² by 25 Å, with a dipole correction. Its k-mesh is 2×2 shifted for structures and 3×3 for energies, which are extrapolated from a Gaussian smearing of 0.2 eV. Each energy had a search for lower electronic states. rev-vdW-DF2's also tested for a magnet, and the other methods have spin only where it found one. Wavenumbers are with the slab held still, so by the reduced mass the stretch of a bond to one of its atoms is too low, by up to about half where that atom is much the lighter. Reactants and products are each at their lowest found, and apart, from runs that aren't among those timed here. Atoms count as bonded within 1.22 times the sum of their covalent radii plus 0.1 Å, and hollows of different stacking aren't told apart.", "search": "The learned potential PET-MAD began 18 scans and 40 guesses with the bonds half made, and refined the lowest, which it also tried at 24 other places. Another learned potential climbed from 32 copies of the lowest tops. DFT tried 1 of the lowest paths, and a lower one may exist. Moves between sites and conformers are taken to be faster than the step. One calculator jumped between all these structures, which is the likely cause of any warning on its trajectory's energy.", "known_errors": ["Against 15 barriers of small molecules on Ru, Rh, Ir and NiAl, derived from measurements (three are those of functionals that match molecular beams, one of them RPBE), the mean absolute error was 0.41 eV (46% of the mean size) in rev-vdW-DF2, 0.50 (55%) in r²SCAN+rVV10, 0.35 (39%) in optB88-vdW and 0.16 (18%) in RPBE. On average rev-vdW-DF2 put the 7 from the gas 0.56 eV (77%) too low, the 5 splittings on the surface 0.29 eV (31%) too low and the 3 recombinations 0.28 eV (22%) too high. In rev-vdW-DF2, 29 differences between them of over 0.2 eV (0.87 on average) were 58% off, and 86% had the right sign. So rev-vdW-DF2 missed our pass mark (0.2 eV and 25%, with differences under 50% off and 85% right in sign). RPBE met it. Trends between faces are barely tested. No measured case had a halogen, a precursor or a large ligand, or was on Mo or a silicide.", "A random 162 steps were searched again on PET-MAD alone, about three times as hard and from another seed. In rev-vdW-DF2 its top was over 0.1 eV lower (about 14% of a typical barrier) in 24, and that much higher in 11. Only 10 of the lower ones were converged saddles that lead to the products, and those were at most 0.5 eV lower.", "As a test of the program alone, VASP made r²SCAN+rVV10 single points on the same structures for 1099 steps of smaller fragments without spin. Its barriers differed from our DFT code's by a mean 0.004 eV (0.6% of their mean size), and by at most 0.03."], "outcome": "The top is a saddle that was converged on DFT's forces, with a negative curvature along its mode. DFT relaxations from its two sides gave the structures before and after it. Those could stop at 0.05 eV/Å, so either may be a shelf and no true minimum.", "top_above_the_reactants_eV": {"rev-vdW-DF2": 1.5, "r²SCAN+rVV10": 1.58, "optB88-vdW": 1.54, "RPBE": 1.58, "range": "0.08 eV, 5% of their mean size (0.08 eV without RPBE)"}, "reaction_energy_eV": {"rev-vdW-DF2": 0.66, "r²SCAN+rVV10": 0.81, "optB88-vdW": 0.58, "RPBE": 0.77, "range": "0.23 eV, 33% of their mean size (0.23 eV without RPBE)", "signs": "agree"}, "rates": {"about": "By transition-state theory, at kT/h over the highest in free energy of the top and the two sides, with no tunnelling, diffusion or count of equivalent paths. Where two fragments meet, a constant is per site, and is to be multiplied by both coverages. The adsorbate's atoms vibrate harmonically on a rigid slab, with imaginary modes and those under 50 cm⁻¹ raised to that, which understates the entropy of what is loosely bound.", "°C": [200, 300, 400], "forward": {"rev-vdW-DF2_zero_point_change_to_the_top_eV": -0.22, "rev-vdW-DF2_prefactor_over_the_top_at_300_°C_per_s": "7.8e+12", "log10_rate_constant_per_s": {"rev-vdW-DF2": [-0.8, 1.7, 3.4], "r²SCAN+rVV10": [-1.6, 0.9, 2.8], "optB88-vdW": [-1.2, 1.3, 3.1], "RPBE": [-1.7, 0.9, 2.8], "range": [0.9, 0.8, 0.6], "range_without_RPBE": [0.8, 0.8, 0.6]}}, "backward": {"rev-vdW-DF2_zero_point_change_to_the_top_eV": -0.07, "rev-vdW-DF2_prefactor_over_the_top_at_300_°C_per_s": "8.0e+12", "log10_rate_constant_per_s": {"rev-vdW-DF2": [4.6, 6.1, 7.2], "r²SCAN+rVV10": [5.4, 6.7, 7.7], "optB88-vdW": [3.3, 5.1, 6.3], "RPBE": [4.9, 6.4, 7.4], "range": [2.1, 1.6, 1.4], "range_without_RPBE": [2.1, 1.6, 1.4]}}}, "in_rev-vdW-DF2": {"apart": {"NH2*": "N to 2 Al", "H*": "H to 1 Al", "NH*": "N to 2 Al"}, "along_the_path": {"before": {"eV_against_the_top_on_the_structures_mesh": -1.52, "parting_N1–H3_Å": 1.03, "bonded": "N to 2 Al"}, "top": {"eV_against_the_top_on_the_structures_mesh": 0.0, "parting_N1–H3_Å": 1.5, "bonded": "N to 2 Al; H to 1 Ru"}, "after": {"eV_against_the_top_on_the_structures_mesh": -0.77, "parting_N1–H3_Å": 2.4, "bonded": "N to 2 Al; H to 1 Ru"}}, "at_the_top": {"bonds_to_the_slab_Å": {"N1–Al(s)": [1.93, 1.93], "H3–Ru(s)": [1.91]}, "own_bonds_Å": {"N1–H2": 1.03}, "bader_charge_e": -1.4, "bader_charges_e": {"N1": -1.67, "H2": 0.33, "H3": -0.07}, "work_function_eV": {"clean": 3.36, "with_it": 3.37}, "d_band_centre_of_the_bonded_atoms_when_clean_eV": -1.24, "largest_move_of_a_slab_atom_Å": 0.21, "wavenumbers_cm-1": "1281i 242 390 429 503 811 828 1040 3316", "structure_Å": "N1 0.00 0.00 1.48; H2 -0.04 -0.06 2.51; H3 -0.69 -1.03 0.63; Al(s) -1.05 0.97 0.18; Al(s) 1.30 -0.59 0.18; Ru(s) -0.75 -1.12 -1.28"}}, "run_times": ["a search for a fragment's poses with the learned potential PET-MAD (87 atoms): 105 s on 16 vCPUs (AMD EPYC).", "a search for a step's saddles with the learned potential PET-MAD (87 atoms): 1,049 s on 16 vCPUs (AMD EPYC).", "rev-vdW-DF2 search for a saddle and its ends in our DFT code, with the learned potential PET-MAD choosing the steps (87 atoms): 442 s on 16 vCPUs (AMD EPYC).", "rev-vdW-DF2 relaxation of a slab in our DFT code (84 atoms): 28 s on 16 vCPUs (AMD EPYC).", "rev-vdW-DF2 single point on a slab in our DFT code, with a search for lower electronic states, 3 runs (84 to 87 atoms): 19 to 338 s each on 16 vCPUs (AMD EPYC).", "r²SCAN+rVV10 single point on a slab in our DFT code, with a search for lower electronic states, 2 runs (84 to 87 atoms): 89 to 149 s each on 16 vCPUs (AMD EPYC).", "optB88-vdW single point on a slab in our DFT code, with a search for lower electronic states, 2 runs (84 to 87 atoms): 42 to 48 s each on 16 vCPUs (AMD EPYC).", "RPBE single point on a slab in our DFT code, with a search for lower electronic states, 2 runs (84 to 87 atoms): 21 to 45 s each on 16 vCPUs (AMD EPYC).", "searches for saddles and their ends with a learned potential, and not DFT (87 atoms): 13 s on one shared H100.", "rev-vdW-DF2 force constants of an adsorbate by finite differences in our DFT code (87 atoms): 281 s on 16 vCPUs (AMD EPYC)."]}